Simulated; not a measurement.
{"material": "TiCu₂Al on diamond(111)", "family": "contacts to diamond", "design": {"semiconductor": "diamond", "face": "(111)", "contact": "TiCu2Al", "termination": null}, "name": "TiCu₂Al on diamond(111)", "semiconductor": "diamond", "semiconductor_face": "(111)", "contact": "TiCu2Al", "contact_structure": "relaxed from COD 1541231", "contact_space_group": "Fm-3m", "spin": "none, so any magnetic order is left out", "terminating_element": null, "segregated_element": null, "method": "Periodic cells of alternating semiconductor and contact, each with two interfaces and its own orientation of the contact, which takes the strain. The learned potential PET-MAD chose each cell's endings and arrangement. Our DFT code then relaxed all but the semiconductor's middle in r²SCAN (PAW, 480 eV). A barrier joins r²SCAN's Fermi level to the bulk's HSE06 band edges through the electrostatic potential in that middle, with spin–orbit coupling in the valence edge. It and the interface energy are means of the cell's two interfaces. The interface energy is against the bulk semiconductor and the strained contact, whose strain energy is the learned potential's, at the chemical potentials given, which are in the middle of any range that is left free, and against the pure element for any added atoms. That with no reservoir has each cell at the potentials that favour it least, of those that the two crystals allow. A relaxation has settled once its forces are under 0.12 eV/Å and the next step promises under 0.03 eV, or once they are under 0.35 eV/Å and two steps have gained under 0.03 eV.", "check_against_measurements": {"summary": "This method failed its comparison with measurements on such contacts. Against published hole barriers of 38 contacts on bare or terminated diamond, it was 0.62 eV off (root mean square), and 0.31 eV too high on average. The difference between two contacts or terminations was 0.66 eV off, which ties with the 0.67 eV of predicting none. Compounds and interface energies are unchecked. That comparison came before terminated faces were made to keep their order, and a rerun of most of those cases was no better. The calculated gap is 5.30 eV, against a measured 5.47 (as quoted by Baumann and Nemanich, Journal of Applied Physics 83, 2072, 1998). So these values are this method's, and aren't known to be a real contact's.", "properties": {}}, "notes": ["with one cell, the barrier is that of the arrangement found, and another search could give a different one", "every interface is clean and at 0 K; the search lets the outer 3 to 4 Å of each crystal mix, which for a reactive metal can take up most or all of the contact, as that may be only 11 Å thick", "the search is short and can miss the lowest arrangement, and the barriers have no image lowering or band bending", "the k-mesh is shifted to leave out the zone's centre, so states at a band's very edge aren't sampled; a negative barrier means that the Fermi level lies in the band, and its size is rough", "VASP supplied the band edges' small steps from the k-mesh to the true extrema, and the spin–orbit shift"], "electron_barrier_eV": 3.96, "hole_barrier_eV": 1.33, "hse06_band_gap_eV": 5.3, "interface_energy_J_per_m2": 2.53, "interface_energy_with_no_reservoir_J_per_m2": 2.92, "values_are": "means over the cells", "cells_without_a_result": 0, "barrier_standard_error_eV": 0.14, "barrier_standard_error_is": "from the 0.14 eV by which such a contact's cells usually scatter", "chemical_potentials_against_the_elements_eV": {"C": 0.0, "Ti": -0.46, "Cu": -0.23, "Al": -0.46}, "cells": [{"contact_face": "(100)", "contact_strains_percent": [3.1, -0.8], "area_angstrom2": 54.9, "formula": "C180Al14Cu24Ti16", "electron_barrier_eV": 3.96, "hole_barrier_eV": 1.33, "interface_energy_J_per_m2": 2.53, "k_mesh": [6, 2, 1], "largest_force_eV_per_angstrom": 0.317, "relaxation_settled": true, "thickest_mixed_layer_angstrom": 0.0, "contact_atoms": 54, "contact_atoms_over_3.6_angstrom_from_the_semiconductors": 30, "structure_from_the_learned_potential": {"lattice_angstrom": [[0.0, 4.361, 0.0], [-12.589, 0.0, 0.0], [-5.436, 0.258, 32.368]], "species": ["Ti", "Ti", "Al", "Al", "Ti", "Al", "Cu", "Cu", "Cu", "Cu", "Cu", "Cu", "Al", "Al", "Ti", "Ti", "Ti", "Ti", "C", "C", "C", "C", "C", "C", "C", "C", "C", "C", "C", "C", "C", "C", "C", "C", "C", "C", "C", "C", "C", "C", "C", "C", "C", "C", "C", "C", "C", "C", "C", "C", "C", "C", "C", "C", "C", "C", "C", "C", "C", "C", "C", "C", "C", "C", "C", "C", "C", "C", "C", "C", "C", "C", "C", "C", "C", "C", "C", "C", "C", "C", "C", "C", "C", "C", "C", "C", "C", "C", "C", "C", "C", "C", "C", "C", "C", "C", "C", "C", "C", "C", "C", "C", "C", "C", "C", "C", "C", "C", "C", "C", "C", "C", "C", "C", "C", "C", "C", "C", "C", "C", "C", "C", "C", "C", "C", "C", "C", "C", "C", "C", "C", "C", "C", "C", "C", "C", "C", "C", "C", "C", "C", "C", "C", "C", "C", "C", "C", "C", "C", "C", "C", "C", "C", "C", "C", "C", "C", "C", "C", "C", "C", "C", "C", "C", "C", "C", "C", "C", "C", "C", "C", "C", "C", "C", "C", "C", "C", "C", "C", "C", "C", "C", "C", "C", "C", "C", "C", "C", "C", "C", "C", "C", "C", "C", "C", "C", "C", "C", "Ti", "Ti", "Ti", "Al", "Al", "Al", "Cu", "Cu", "Cu", "Cu", "Cu", "Cu", "Ti", "Ti", "Al", "Al", "Ti", "Al", "Cu", "Cu", "Cu", "Cu", "Cu", "Cu", "Ti", "Ti", "Ti", "Al", "Al", "Al", "Cu", "Cu", "Cu", "Cu", "Cu", "Cu"], "cartesian_positions_angstrom": [[-1.264, 1.639, -13.268], [-5.472, 1.668, -13.254], [-7.575, 3.946, -13.27], [-11.78, 3.83, -13.27], [-9.687, 1.689, -13.239], [-3.396, 3.785, -13.237], [-9.652, 3.853, -11.877], [-3.329, 1.562, -11.826], [-5.564, 3.82, -11.806], [-1.267, 3.838, -11.813], [-7.563, 1.858, -11.797], [-11.811, 1.619, -11.776], [-1.303, 1.735, -10.337], [-9.73, 1.653, -10.27], [-7.682, 4.066, -10.231], [-3.496, 3.757, -10.223], [-11.602, 3.79, -10.213], [-5.407, 1.65, -10.153], [-10.091, 2.894, -8.503], [-1.262, 0.742, -8.501], [-8.801, 0.735, -8.494], [-3.8, 0.728, -8.483], [-2.508, 2.906, -8.486], [-0.008, 2.901, -8.494], [-11.322, 0.713, -8.475], [-6.321, 0.71, -8.464], [-5.002, 2.912, -8.47], [-7.528, 2.894, -8.462], [-8.814, 3.628, -8.023], [-1.258, 3.644, -8.013], [-2.521, 1.46, -7.998], [-12.59, 1.456, -7.994], [-10.074, 1.442, -7.983], [-6.276, 3.628, -7.978], [-7.556, 1.458, -7.977], [-5.034, 1.443, -7.973], [-3.772, 3.631, -7.973], [-11.332, 3.618, -7.98], [-2.515, 1.448, -6.426], [-1.252, 3.641, -6.434], [-8.816, 3.631, -6.425], [-0.0, 1.457, -6.424], [-10.068, 1.452, -6.423], [-7.555, 1.451, -6.412], [-5.042, 1.462, -6.415], [-6.289, 3.64, -6.41], [-3.768, 3.637, -6.412], [-11.331, 3.626, -6.416], [-12.587, 0.004, -5.918], [-1.26, 2.187, -5.92], [-10.073, 4.36, -5.917], [-5.032, 0.006, -5.91], [-3.768, 2.179, -5.915], [-7.558, -0.005, -5.915], [-8.812, 2.177, -5.912], [-2.511, -0.003, -5.912], [-6.299, 2.187, -5.908], [-11.327, 2.173, -5.914], [-5.03, 4.36, -4.364], [-12.581, -0.001, -4.37], [-7.557, -0.001, -4.368], [-1.256, 2.179, -4.374], [-2.509, 4.362, -4.368], [-3.769, 2.176, -4.369], [-8.812, 2.179, -4.368], [-10.069, -0.001, -4.37], [-11.327, 2.181, -4.37], [-6.289, 2.179, -4.365], [-3.771, 0.724, -3.851], [-5.028, 2.903, -3.855], [-1.251, 0.729, -3.855], [-2.512, 2.906, -3.858], [-11.325, 0.73, -3.854], [-0.002, 2.904, -3.857], [-8.816, 0.725, -3.852], [-10.068, 2.907, -3.854], [-6.294, 0.726, -3.854], [-7.551, 2.902, -3.856], [-3.777, 0.727, -2.313], [-5.036, 2.907, -2.313], [-1.259, 0.727, -2.313], [-2.518, 2.907, -2.313], [-11.33, 0.727, -2.313], [0.0, 2.907, -2.313], [-8.812, 0.727, -2.313], [-10.071, 2.907, -2.313], [-6.294, 0.727, -2.313], [-7.553, 2.907, -2.313], [-2.518, 1.454, -1.799], [-3.777, 3.634, -1.799], [0.0, 1.454, -1.799], [-1.259, 3.634, -1.799], [-10.071, 1.454, -1.799], [-11.33, 3.634, -1.799], [-7.553, 1.454, -1.799], [-8.812, 3.634, -1.799], [-5.036, 1.454, -1.799], [-6.294, 3.634, -1.799], [-2.518, 1.454, -0.257], [-3.777, 3.634, -0.257], [0.0, 1.454, -0.257], [-1.259, 3.634, -0.257], [-10.071, 1.454, -0.257], [-11.33, 3.634, -0.257], [-7.553, 1.454, -0.257], [-8.812, 3.634, -0.257], [-5.036, 1.454, -0.257], [-6.294, 3.634, -0.257], [-1.259, 2.18, 0.257], [-2.518, 4.361, 0.257], [-11.33, 2.18, 0.257], [0.0, 4.361, 0.257], [-8.812, 2.18, 0.257], [-10.071, 4.361, 0.257], [-6.294, 2.18, 0.257], [-7.553, 4.361, 0.257], [-3.777, 2.18, 0.257], [-5.036, 4.361, 0.257], [-1.259, 2.18, 1.799], [-2.518, 4.361, 1.799], [-11.33, 2.18, 1.799], [0.0, 4.361, 1.799], [-8.812, 2.18, 1.799], [-10.071, 4.361, 1.799], [-6.294, 2.18, 1.799], [-7.553, 4.361, 1.799], [-3.777, 2.18, 1.799], [-5.036, 4.361, 1.799], [0.0, 2.907, 2.313], [-1.259, 0.727, 2.313], [-10.071, 2.907, 2.313], [-11.33, 0.727, 2.313], [-7.553, 2.907, 2.313], [-8.812, 0.727, 2.313], [-5.036, 2.907, 2.313], [-6.294, 0.727, 2.313], [-2.518, 2.907, 2.313], [-3.777, 0.727, 2.313], [-0.001, 2.906, 3.855], [-1.255, 0.728, 3.852], [-10.067, 2.905, 3.858], [-11.328, 0.723, 3.851], [-7.557, 2.9, 3.858], [-8.818, 0.722, 3.858], [-5.04, 2.917, 3.856], [-6.297, 0.725, 3.852], [-2.52, 2.911, 3.857], [-3.773, 0.733, 3.854], [-5.038, 1.458, 4.357], [-3.778, 3.64, 4.363], [-1.259, 3.637, 4.365], [-6.303, 3.636, 4.371], [-10.075, 1.451, 4.372], [-2.512, 1.455, 4.366], [-12.583, 1.452, 4.366], [-7.558, 1.445, 4.368], [-11.329, 3.632, 4.365], [-8.81, 3.631, 4.374], [-5.04, 1.457, 5.901], [-3.778, 3.635, 5.907], [-6.298, 3.632, 5.913], [-1.266, 3.633, 5.909], [-0.001, 1.456, 5.909], [-10.072, 1.454, 5.917], [-7.553, 1.45, 5.912], [-2.517, 1.454, 5.913], [-11.328, 3.633, 5.911], [-8.816, 3.632, 5.92], [-5.036, 0.006, 6.406], [-0.004, 4.362, 6.406], [-6.297, 2.18, 6.414], [-3.782, 2.181, 6.407], [-8.81, 2.176, 6.421], [-10.075, -0.001, 6.426], [-11.331, 2.181, 6.417], [-7.552, -0.004, 6.42], [-1.256, 2.183, 6.422], [-2.522, 4.357, 6.426], [-6.29, 2.195, 7.973], [-5.032, 0.018, 7.972], [-11.332, 2.194, 7.976], [-12.592, 0.015, 7.972], [-3.781, 2.185, 7.976], [-8.818, 2.166, 7.994], [-1.258, 2.181, 7.99], [-2.523, 4.351, 8.003], [-7.538, -0.001, 8.007], [-10.086, 4.364, 8.012], [-8.809, 0.716, 8.459], [-5.042, 2.925, 8.473], [-12.58, 2.923, 8.472], [-1.273, 0.729, 8.48], [-2.52, 2.892, 8.49], [-7.566, 2.898, 8.493], [-3.766, 0.738, 8.485], [-6.268, 0.74, 8.494], [-10.063, 2.903, 8.494], [-11.359, 0.739, 8.496], [-8.824, 3.871, 10.21], [-4.775, 4.216, 10.208], [-0.269, 4.213, 10.207], [-6.659, 1.975, 10.252], [-10.985, 1.981, 10.252], [-2.524, 1.853, 10.301], [-8.819, 1.708, 11.756], [-4.585, 2.017, 11.765], [-0.461, 2.02, 11.768], [-2.524, 4.108, 11.785], [-6.769, 4.111, 11.823], [-10.869, 4.121, 11.827], [-6.719, 1.915, 13.203], [-10.918, 1.928, 13.207], [-4.622, 4.148, 13.237], [-0.425, 4.163, 13.239], [-2.523, 1.949, 13.226], [-8.818, 4.012, 13.256], [-10.914, 4.11, 14.683], [-6.724, 4.092, 14.683], [-2.522, 4.128, 14.685], [-0.421, 1.988, 14.709], [-8.819, 1.846, 14.705], [-4.624, 1.951, 14.705], [-8.824, 4.05, 16.181], [-4.624, 4.116, 16.166], [-0.422, 4.165, 16.172], [-10.914, 1.926, 16.177], [-6.719, 1.903, 16.162], [-2.521, 1.954, 16.17], [-8.801, 1.862, 17.639], [-4.611, 1.924, 17.621], [-0.435, 2.007, 17.64], [-10.919, 4.102, 17.665], [-6.728, 4.079, 17.655], [-2.525, 4.126, 17.654]]}, "structure_relaxed_in_r2scan": {"lattice_angstrom": [[0.0, 4.361, 0.0], [-12.589, 0.0, 0.0], [-5.382, 0.154, 32.42]], "species": ["Ti", "Ti", "Al", "Al", "Ti", "Al", "Cu", "Cu", "Cu", "Cu", "Cu", "Cu", "Al", "Al", "Ti", "Ti", "Ti", "Ti", "C", "C", "C", "C", "C", "C", "C", "C", "C", "C", "C", "C", "C", "C", "C", "C", "C", "C", "C", "C", "C", "C", "C", "C", "C", "C", "C", "C", "C", "C", "C", "C", "C", "C", "C", "C", "C", "C", "C", "C", "C", "C", "C", "C", "C", "C", "C", "C", "C", "C", "C", "C", "C", "C", "C", "C", "C", "C", "C", "C", "C", "C", "C", "C", "C", "C", "C", "C", "C", "C", "C", "C", "C", "C", "C", "C", "C", "C", "C", "C", "C", "C", "C", "C", "C", "C", "C", "C", "C", "C", "C", "C", "C", "C", "C", "C", "C", "C", "C", "C", "C", "C", "C", "C", "C", "C", "C", "C", "C", "C", "C", "C", "C", "C", "C", "C", "C", "C", "C", "C", "C", "C", "C", "C", "C", "C", "C", "C", "C", "C", "C", "C", "C", "C", "C", "C", "C", "C", "C", "C", "C", "C", "C", "C", "C", "C", "C", "C", "C", "C", "C", "C", "C", "C", "C", "C", "C", "C", "C", "C", "C", "C", "C", "C", "C", "C", "C", "C", "C", "C", "C", "C", "C", "C", "C", "C", "C", "C", "C", "C", "Ti", "Ti", "Ti", "Al", "Al", "Al", "Cu", "Cu", "Cu", "Cu", "Cu", "Cu", "Ti", "Ti", "Al", "Al", "Ti", "Al", "Cu", "Cu", "Cu", "Cu", "Cu", "Cu", "Ti", "Ti", "Ti", "Al", "Al", "Al", "Cu", "Cu", "Cu", "Cu", "Cu", "Cu"], "cartesian_positions_angstrom": [[-1.342, 1.703, -13.273], [-5.532, 1.729, -13.281], [-7.614, 4.004, -13.276], [-11.832, 3.892, -13.296], [-9.718, 1.767, -13.271], [-3.446, 3.84, -13.253], [-9.729, 3.924, -11.907], [-3.457, 1.607, -11.805], [-5.564, 3.899, -11.795], [-1.308, 3.908, -11.856], [-7.594, 1.915, -11.797], [-11.836, 1.663, -11.826], [-1.315, 1.786, -10.325], [-9.773, 1.706, -10.327], [-7.771, 4.079, -10.235], [-3.436, 3.807, -10.228], [-11.714, 3.832, -10.215], [-5.508, 1.704, -10.112], [-10.08, 2.888, -8.511], [-1.263, 0.735, -8.503], [-8.808, 0.733, -8.494], [-3.796, 0.733, -8.471], [-2.505, 2.903, -8.475], [-0.014, 2.894, -8.479], [-11.322, 0.714, -8.469], [-6.328, 0.699, -8.458], [-5.004, 2.92, -8.45], [-7.509, 2.885, -8.476], [-8.81, 3.625, -8.028], [-1.258, 3.639, -8.004], [-2.528, 1.458, -7.988], [-12.582, 1.448, -7.997], [-10.077, 1.435, -7.982], [-6.275, 3.626, -7.969], [-7.558, 1.447, -7.977], [-5.028, 1.443, -7.968], [-3.771, 3.631, -7.967], [-11.324, 3.619, -7.985], [-2.52, 1.457, -6.421], [-1.257, 3.638, -6.431], [-8.806, 3.632, -6.436], [0.004, 1.452, -6.431], [-10.071, 1.451, -6.42], [-7.558, 1.456, -6.414], [-5.044, 1.456, -6.405], [-6.291, 3.635, -6.41], [-3.766, 3.64, -6.403], [-11.331, 3.63, -6.417], [-12.59, 0.002, -5.92], [-1.254, 2.182, -5.922], [-10.066, 4.356, -5.924], [-5.035, -0.0, -5.906], [-3.776, 2.183, -5.91], [-7.553, 0.001, -5.912], [-8.814, 2.183, -5.917], [-2.511, 0.005, -5.91], [-6.298, 2.184, -5.905], [-11.331, 2.179, -5.918], [-5.036, 4.363, -4.361], [-12.587, -0.0, -4.371], [-7.557, -0.002, -4.366], [-1.259, 2.182, -4.373], [-2.515, 4.363, -4.366], [-3.78, 2.18, -4.363], [-8.818, 2.182, -4.368], [-10.07, -0.003, -4.371], [-11.332, 2.175, -4.371], [-6.296, 2.179, -4.363], [-3.776, 0.726, -3.852], [-5.037, 2.908, -3.853], [-1.257, 0.729, -3.858], [-2.518, 2.908, -3.856], [-11.329, 0.723, -3.857], [0.001, 2.908, -3.857], [-8.814, 0.728, -3.856], [-10.077, 2.906, -3.857], [-6.296, 0.727, -3.853], [-7.557, 2.904, -3.854], [-3.777, 0.727, -2.313], [-5.036, 2.907, -2.313], [-1.259, 0.727, -2.313], [-2.518, 2.907, -2.313], [-11.33, 0.727, -2.313], [0.0, 2.907, -2.313], [-8.812, 0.727, -2.313], [-10.071, 2.907, -2.313], [-6.294, 0.727, -2.313], [-7.553, 2.907, -2.313], [-2.518, 1.454, -1.799], [-3.777, 3.634, -1.799], [0.0, 1.454, -1.799], [-1.259, 3.634, -1.799], [-10.071, 1.454, -1.799], [-11.33, 3.634, -1.799], [-7.553, 1.454, -1.799], [-8.812, 3.634, -1.799], [-5.036, 1.454, -1.799], [-6.294, 3.634, -1.799], [-2.518, 1.454, -0.257], [-3.777, 3.634, -0.257], [0.0, 1.454, -0.257], [-1.259, 3.634, -0.257], [-10.071, 1.454, -0.257], [-11.33, 3.634, -0.257], [-7.553, 1.454, -0.257], [-8.812, 3.634, -0.257], [-5.036, 1.454, -0.257], [-6.294, 3.634, -0.257], [-1.259, 2.18, 0.257], [-2.518, 4.361, 0.257], [-11.33, 2.18, 0.257], [0.0, 4.361, 0.257], [-8.812, 2.18, 0.257], [-10.071, 4.361, 0.257], [-6.294, 2.18, 0.257], [-7.553, 4.361, 0.257], [-3.777, 2.18, 0.257], [-5.036, 4.361, 0.257], [-1.259, 2.18, 1.799], [-2.518, 4.361, 1.799], [-11.33, 2.18, 1.799], [0.0, 4.361, 1.799], [-8.812, 2.18, 1.799], [-10.071, 4.361, 1.799], [-6.294, 2.18, 1.799], [-7.553, 4.361, 1.799], [-3.777, 2.18, 1.799], [-5.036, 4.361, 1.799], [0.0, 2.907, 2.313], [-1.259, 0.727, 2.313], [-10.071, 2.907, 2.313], [-11.33, 0.727, 2.313], [-7.553, 2.907, 2.313], [-8.812, 0.727, 2.313], [-5.036, 2.907, 2.313], [-6.294, 0.727, 2.313], [-2.518, 2.907, 2.313], [-3.777, 0.727, 2.313], [0.005, 2.908, 3.852], [-1.26, 0.731, 3.853], [-10.07, 2.905, 3.858], [-11.331, 0.726, 3.856], [-7.554, 2.907, 3.86], [-8.817, 0.728, 3.858], [-5.033, 2.909, 3.854], [-6.297, 0.729, 3.855], [-2.514, 2.905, 3.855], [-3.779, 0.727, 3.854], [-5.038, 1.455, 4.365], [-3.772, 3.635, 4.367], [-1.256, 3.637, 4.361], [-6.292, 3.636, 4.367], [-10.075, 1.452, 4.374], [-2.52, 1.452, 4.369], [-12.59, 1.456, 4.364], [-7.557, 1.451, 4.369], [-11.327, 3.634, 4.37], [-8.813, 3.635, 4.373], [-5.031, 1.461, 5.908], [-3.771, 3.636, 5.913], [-6.293, 3.634, 5.915], [-1.261, 3.64, 5.907], [0.002, 1.457, 5.908], [-10.071, 1.449, 5.922], [-7.554, 1.447, 5.918], [-2.522, 1.461, 5.914], [-11.329, 3.632, 5.917], [-8.812, 3.625, 5.926], [-5.03, 0.008, 6.404], [-0.003, 4.366, 6.407], [-6.296, 2.179, 6.414], [-3.78, 2.187, 6.429], [-8.811, 2.169, 6.427], [-10.073, -0.006, 6.43], [-11.328, 2.18, 6.421], [-7.549, -0.008, 6.43], [-1.255, 2.186, 6.41], [-2.516, 4.366, 6.423], [-6.286, 2.194, 7.973], [-5.036, 0.012, 7.969], [-11.339, 2.193, 7.979], [-12.593, 0.016, 7.97], [-3.784, 2.192, 7.988], [-8.81, 2.164, 7.993], [-1.252, 2.192, 7.972], [-2.518, 4.357, 7.997], [-7.538, -0.007, 8.017], [-10.079, 4.357, 8.018], [-8.808, 0.724, 8.464], [-5.043, 2.918, 8.456], [-12.586, 2.92, 8.454], [-1.279, 0.75, 8.47], [-2.516, 2.9, 8.49], [-7.561, 2.886, 8.496], [-3.76, 0.745, 8.468], [-6.271, 0.742, 8.495], [-10.061, 2.887, 8.492], [-11.352, 0.738, 8.494], [-8.818, 3.836, 10.197], [-4.716, 4.186, 10.186], [-0.322, 4.19, 10.186], [-6.683, 1.915, 10.297], [-10.952, 1.923, 10.295], [-2.523, 1.827, 10.287], [-8.818, 1.614, 11.773], [-4.603, 2.008, 11.787], [-0.444, 2.018, 11.785], [-2.519, 4.065, 11.811], [-6.758, 4.066, 11.832], [-10.872, 4.078, 11.835], [-6.721, 1.864, 13.22], [-10.914, 1.878, 13.218], [-4.619, 4.118, 13.237], [-0.424, 4.135, 13.238], [-2.521, 1.913, 13.234], [-8.815, 3.928, 13.261], [-10.915, 4.062, 14.675], [-6.716, 4.046, 14.679], [-2.523, 4.091, 14.677], [-0.419, 1.955, 14.7], [-8.818, 1.772, 14.706], [-4.623, 1.92, 14.694], [-8.817, 4.001, 16.198], [-4.621, 4.077, 16.186], [-0.422, 4.117, 16.189], [-10.914, 1.881, 16.186], [-6.716, 1.863, 16.186], [-2.524, 1.914, 16.188], [-8.813, 1.806, 17.674], [-4.618, 1.884, 17.675], [-0.426, 1.967, 17.669], [-10.911, 4.061, 17.704], [-6.724, 4.041, 17.704], [-2.517, 4.1, 17.702]]}}], "notes_on_the_results": {"notes": ["the search could add or remove atoms at the chemical potentials given, as if from a reservoir, and the interface energy includes what that gained; had the two crystals been their only source, with pure elements left over, the same cells would give 2.92 J/m², or less if those elements reacted in turn"]}, "run_times": ["structure search with the learned potential PET-MAD, 2 runs (142 to 234 atoms): 524 to 1,003 s each on 16 vCPUs (Intel Xeon).", "r²SCAN relaxation in our DFT code (234 atoms): 669 s on 16 vCPUs (AMD EPYC).", "r²SCAN single point in our DFT code (234 atoms): 723 s on 16 vCPUs (AMD EPYC)."]}